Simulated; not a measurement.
{"formula": "HfTeS", "space_group": "P3m1", "property": "optical response and colour of a metal", "method": {"name": "r²SCAN+rVV10", "program": "dft", "known_error": "In our tests on 21 metals, its reflectance near 633 nm missed the measured one by 4 percentage points in the median, but by 19 to 28 in copper, TiN and AuAl₂, and in an earlier test by 38 in VN."}, "notes": ["The spectrum is that of independent particles, without local fields or spin–orbit coupling. The free electrons' damping isn't calculated, but taken as 0.1 eV. The transitions between bands are smeared by 0.1 eV, and their lifetimes, which would smooth peaks and dips, are left out.", "Local fields would change ε most for light polarised perpendicular to its layers."], "caution": "Some of these results are doubtful; see the notes after them.", "values": {"unscreened_plasma_energy_of_free_electrons_eV": null, "polarisation_of_plasmon_and_onset": "none, as they are those of the mean ε", "lowest_plasmon_eV": null, "interband_onset_eV": 0.78, "reflectance_percent": {"450 nm": 27, "550 nm": 46, "633 nm": 54, "650 nm": 54}, "permittivity_at_633_nm": {"ε1": -1.9, "ε2": 15}, "interband_ε2": {"0.5 eV": 0.0, "0.75 eV": 0.52, "1 eV": 7.1, "1.25 eV": 7.7, "1.5 eV": 14, "2 eV": 13, "3 eV": 4.6, "5 eV": 8.1}, "plasmonic_quality_−ε1/ε2_at_633_nm": 0.13, "colour_CIELAB": {"L*": 73, "a*": 2, "b*": 23, "C*": 23}, "sunlight_absorbed_by_an_opaque_piece_percent": 59, "daylight_through_a_10_nm_film_percent": 39, "width_of_hyperbolic_range_eV": 0.0, "absorption_of_a_small_sphere_in_water_um2_per_um3": {"400 to 700 nm": 19, "700 to 1350 nm": 1.5}, "mean_interband_ε2_from_800_to_2500_nm": 5.6}, "structure": {"cell": {"a": 3.799, "c": 6.372}, "sites": [["Hf", "1a", 0, 0, 0], ["Te", "1b", "1/3", "2/3", 0.2933], ["S", "1c", "2/3", "1/3", 0.7976]], "relaxed_in": "r²SCAN+rVV10", "starting_structure": "a calculated one from the Materials Project"}, "ground_state": {"method": "r²SCAN+rVV10", "program": "dft", "energy_above_hull_meV_per_atom": 20, "magnetic_order": "none"}, "notes_on_the_results": {"notes": ["A reflectance is a flat surface's at normal incidence, and the colour is that of its mirror reflection in daylight. They and ε are means over polarisations. The film is free-standing, and the sunlight is AM1.5G. The sphere is far smaller than the wavelength, and a value for a range is a mean over photon energy.", "The crystal is so anisotropic that the film is calculated from the whole tensor of ε, and not from its mean. The film's value is the daylight that passes through flat grains which are much wider than the wavelength, averaged over all their orientations, for unpolarised light that falls face on. A single crystal 10 nm thick would pass 35 to 45%, depending on its orientation. A film whose grains are far smaller than its thickness would pass 40%, by Bruggeman's effective medium. We haven't tested either model of the grains against a measured film, and grains of a size between them can give a value outside both.", "In this method it is a semimetal, whose few free carriers depend on how the Fermi level is smeared. Their plasma energy comes out about 0.2 eV (0.3 across c and 0.1 along c), which is too rough to count as a value, and the plasmon gets none either.", "Up to 8 eV, the mean ε₂ of the transitions between bands has local peaks of 26 at 1.7 eV and 10 at 6.0 eV. It first reaches 1 at 0.78 eV.", "At 633 nm, by axis, ε is −9.6 + 21i across c and 13 + 3.7i along c. Depending on the polarisation, it reflects 65% across c and 34% along c, a contrast of 31 points.", "Between 0.5 and 5 eV, a small sphere of it in water absorbs with its most prominent peak at 2.48 eV, where its cross-section for each volume is 28 μm² per μm³ and ε is −1.2 + 6.1i for the polarisation that absorbs most. The sphere's plasmon needs ε₁ near −3.5 and a small ε₂.", "From 6.24 eV to 7.54 eV, ε₁ is negative for one polarisation and positive for another, and that is the widest of several such stretches. But to count as hyperbolic it has to be larger in size than ε₂ in both, and no such range is 0.05 eV wide. Within that stretch it comes nearest at 6.96 eV, where ε is −1.8 + 5.8i across c and 2.9 + 5.9i along c.", "The remaining notes are on the crystal's structure and ground state.", "The ground state's bands, in r²SCAN+rVV10, touch or overlap only slightly, and that functional can close a real gap."]}, "run_times": {"this_property": ["r²SCAN+rVV10 single point with independent-particle optics (3 atoms, 972 k-points, 52 bands, k·p interpolation between the k-points): 27 s on 4 vCPUs (AMD EPYC)."]}}